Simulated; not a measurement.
{"formula": "C10H16N4O7Zn", "space_group": "P-1", "property": "orbital make-up of the electronic states", "method": {"name": "r²SCAN+rVV10, with Löwdin's projections of the states", "program": "our DFT code", "known_error": "In our tests on 61 crystals, our DFT code and VASP agreed within 0.05 eV on a centre and 1 point on a share nine times in ten, but another choice of orbitals often changes a share by 10 to 60% of itself, and typically moves a centre by 0.1 eV, or by 0.3 for an early metal's d and 0.7 for a metal's p."}, "notes": ["Our DFT code projects the states on free atoms' orbitals, made orthogonal by Löwdin's method, and our own script averages over energy, so counts and shares are approximate.", "A shell's centre is the mean energy of the middle 80% of its filled states, over all its element's atoms, and its marks are the means around their 10% and 90% points. Its count includes its share of the bonds, so a formally empty shell has one too.", "What a shell has below the lowest energy that is counted, as in the 2s bands of N, O and F, is left out, so its count can be short.", "In our tests against measurement (in arXiv:1505.05245 and arXiv:2007.11150), r²SCAN put the d states of Zn and Cd 1.6 to 3.2 eV too high.", "Energies are from the valence-band top, and states are counted down to −12 eV, or −17 for Zn 3d. A shell may have gaps between its marks, so its centre is a mean and needn't be a level. Weight in a distant band can pull a mark far out, and the centre too.", "The shares of the highest filled and the lowest empty state are means over any states that are degenerate with them. Those within 0.3 eV can differ, since a flatter band nearby can outweigh that state.", "The rest of the states lies in shells that aren't named, such as most elements' outer s, or in no orbital, as between the atoms. Most metals' empty p shells aren't projected on, so their neighbours' counts and shares take in part of that weight.", "The remaining notes are on the crystal's structure and ground state.", "The gap in r²SCAN+rVV10 is typically 20 to 30% too narrow, by our tests."], "values": {"filled_shells": {"N 2p": {"electrons_per_atom": 4.3, "centre_eV": -5.42, "lower_mark_eV": -8.0, "upper_mark_eV": -1.1}, "H 1s": {"electrons_per_atom": 0.5, "centre_eV": -6.35, "lower_mark_eV": -9.0, "upper_mark_eV": -3.1}, "Zn 3d": {"electrons_per_atom": 10.0, "centre_eV": -4.12, "lower_mark_eV": -5.3, "upper_mark_eV": -2.2}, "C 2p": {"electrons_per_atom": 2.4, "centre_eV": -4.72, "lower_mark_eV": -9.4, "upper_mark_eV": -0.7}, "O 2p": {"electrons_per_atom": 4.8, "centre_eV": -2.67, "lower_mark_eV": -6.7, "upper_mark_eV": -0.3}}, "shares_within_0.3_eV_of_the_valence_band_top_percent": {"O 2p": 81, "C 2p": 13, "N 2p": 3, "Zn 3d": 1, "the rest": 2}, "shares_within_0.3_eV_of_the_conduction_band_bottom_percent": {"C 2p": 78, "O 2p": 16, "H 1s": 1, "N 2p": 1, "the rest": 4}, "shares_of_the_highest_filled_state_percent": {"O 2p": 94, "C 2p": 3, "N 2p": 1, "the rest": 2}, "shares_of_the_lowest_empty_state_percent": {"C 2p": 77, "O 2p": 14, "H 1s": 3, "the rest": 6}}, "structure": {"cell": {"a": 8.165, "b": 9.607, "c": 10.623, "alpha": 67.41, "beta": 68.49, "gamma": 69.69}, "sites": [["N", "2i", 0.0161, 0.3023, 0.3939], ["N", "2i", 0.2028, 0.4412, 0.9222], ["N", "2i", 0.2777, 0.917, 0.5219], ["N", "2i", 0.2964, 0.4892, 0.3979], ["H", "2i", 0.0032, 0.2734, 0.4994], ["H", "2i", 0.0172, 0.1812, 0.0661], ["H", "2i", 0.0623, 0.2024, 0.3651], ["H", "2i", 0.1093, 0.649, 0.6242], ["H", "2i", 0.0972, 0.4296, 0.9008], ["H", "2i", 0.147, 0.945, 0.5847], ["H", "2i", 0.2309, 0.3812, 1.0168], ["H", "2i", 0.2269, 0.447, 0.5005], ["H", "2i", 0.2779, 0.8659, 0.4505], ["H", "2i", 0.2843, 0.6056, 0.3738], ["H", "2i", 0.3192, 0.065, 0.6806], ["H", "2i", 0.327, 1.0149, 0.4633], ["H", "2i", 0.3606, 0.8433, 0.5851], ["H", "2i", 0.4255, 0.5228, 0.8651], ["H", "2i", 0.4307, 0.4351, 0.3879], ["H", "2i", 0.4426, 0.7677, 0.0725], ["Zn", "2i", 0.1887, 0.4401, 0.285], ["C", "2i", 0.0486, 0.2802, 0.7804], ["C", "2i", 0.1245, 0.1048, 0.0095], ["C", "2i", 0.1566, 0.138, 0.864], ["C", "2i", 0.1943, 0.9403, 0.2413], ["C", "2i", 0.2283, 0.9721, 0.0845], ["C", "2i", 0.2933, 0.0372, 0.7939], ["C", "2i", 0.3168, 0.5247, 0.826], ["C", "2i", 0.3631, 0.8707, 0.0134], ["C", "2i", 0.396, 0.9025, 0.8677], ["C", "2i", 0.4622, 0.2039, 0.2119], ["O", "2i", 0.0677, 0.6239, 0.1526], ["O", "2i", 0.0745, 0.0399, 0.2979], ["O", "2i", 0.0763, 0.3028, 0.6515], ["O", "2i", 0.2892, 0.8184, 0.3065], ["O", "2i", 0.3087, 0.5995, 0.7029], ["O", "2i", 0.3728, 0.3305, 0.143], ["O", "2i", 0.4355, 0.1689, 0.3432]], "relaxed_in": "r²SCAN+rVV10", "starting_structure": "a measured one from the Crystallography Open Database"}, "ground_state": {"method": "r²SCAN+rVV10", "program": "our DFT code", "energy_above_hull_meV_per_atom": 89, "magnetic_order": "none"}, "run_times": {"this_property": ["Our DFT code, r²SCAN+rVV10 single point with density of states (76 atoms, 36 k-points, 336-point k-mesh for the density of states): 3.5 min on 16 vCPUs (AMD EPYC)."]}}